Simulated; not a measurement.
{"formula": "Sr2Ca2IrO6", "space_group": "C2", "property": "electric field gradients and quadrupole couplings", "method": {"name": "r²SCAN", "program": "dft", "known_error": "These runs use the DFT code's usual PAW data, as the ground state did."}, "notes": ["The gradients are for atoms at rest. Vzz is the tensor's principal value of largest size. A coupling is the size of eQVzz/h, for the isotope's tabulated quadrupole moment Q (Stone, IAEA, INDC(NDS)-0833, 2021). A site's number counts its element's sites in the structure's order.", "Spin–orbit coupling is left out, which can move the gradients at and beside Ir. In our tests it moved some heavy elements' by next to nothing, and Bi's in Bi₂Se₃ by over half.", "The gradients are those of the magnetic state, whose order, uneven filling of the orbitals or slight distortion can give a site a gradient or an asymmetry that the structure's symmetry forbids. Where it makes a site's atoms differ, the largest is given. An NQR line leaves out the hyperfine field of that order, which would split it.", "The gradient at Ir depends on how its open d shell is filled, which spin–orbit coupling, left out here, can change. In our tests on four salts of Fe with nearly degenerate d orbitals, the splittings were mostly 1.6 to 3 times too large.", "The remaining notes are on the crystal's structure and ground state.", "The magnetic orders were compared without spin–orbit coupling, which is strong on Ir, and can change which is lowest.", "r²SCAN can choose the wrong magnetic order, or give one to a crystal that really has none."], "caution": "Some of these results are doubtful; see the notes after them.", "structure": {"cell": {"a": 9.468, "b": 9.608, "c": 6.675, "beta": 92.47}, "sites": [["Sr", "2a", 0, 0, 0], ["Sr", "2b", 0, 0.2333, 0.5], ["Sr", "4c", 0.1792, 0.5499, 0.6376], ["Ca", "2a", 0, 0.3652, 0], ["Ca", "2b", 0, 0.8668, 0.5], ["Ca", "4c", 0.1743, 0.6865, 0.1424], ["Ir", "4c", 0.2478, 0.8658, 0.7533], ["O", "4c", 0.0617, 0.7595, 0.8054], ["O", "4c", 0.0691, 0.4752, 0.2945], ["O", "4c", 0.1359, 0.0383, 0.6739], ["O", "4c", 0.1363, 0.1957, 0.1673], ["O", "4c", 0.2329, 0.8007, 0.4625], ["O", "4c", 0.238, 0.422, 0.9584]], "relaxed_in": "r²SCAN", "starting_structure": "a calculated one from the Materials Project"}, "values": {"sites": {"Sr1": {"Vzz_1e21_V_per_m2": -5.15, "asymmetry": 0.95, "isotope": "87Sr", "quadrupole_coupling_size_MHz": 38.0, "highest_NQR_line_MHz": 5.84}, "Sr2": {"Vzz_1e21_V_per_m2": -5.73, "asymmetry": 0.41, "isotope": "87Sr", "quadrupole_coupling_size_MHz": 42.3, "highest_NQR_line_MHz": 6.94}, "Sr3": {"Vzz_1e21_V_per_m2": -5.42, "asymmetry": 0.36, "isotope": "87Sr", "quadrupole_coupling_size_MHz": 40.0, "highest_NQR_line_MHz": 6.6}, "Ca1": {"Vzz_1e21_V_per_m2": -5.77, "asymmetry": 0.1, "isotope": "43Ca", "quadrupole_coupling_size_MHz": 5.69, "highest_NQR_line_MHz": 1.22}, "Ca2": {"Vzz_1e21_V_per_m2": -5.59, "asymmetry": 0.12, "isotope": "43Ca", "quadrupole_coupling_size_MHz": 5.52, "highest_NQR_line_MHz": 1.18}, "Ca3": {"Vzz_1e21_V_per_m2": -1.96, "asymmetry": 0.73, "isotope": "43Ca", "quadrupole_coupling_size_MHz": 1.93, "highest_NQR_line_MHz": 0.391}, "Ir": {"Vzz_1e21_V_per_m2": -29.1, "asymmetry": 0.48, "Vzz_axis": "at 82° to its shortest bond (to O)", "isotope": "191Ir", "quadrupole_coupling_size_MHz": 574, "highest_NQR_line_MHz": 298}, "O1": {"Vzz_1e21_V_per_m2": 9.29, "asymmetry": 0.23, "isotope": "17O", "quadrupole_coupling_size_MHz": 5.75, "highest_NQR_line_MHz": 1.71}, "O2": {"Vzz_1e21_V_per_m2": 9.24, "asymmetry": 0.14, "isotope": "17O", "quadrupole_coupling_size_MHz": 5.72, "highest_NQR_line_MHz": 1.71}, "O3": {"Vzz_1e21_V_per_m2": 7.93, "asymmetry": 0.5, "isotope": "17O", "quadrupole_coupling_size_MHz": 4.91, "highest_NQR_line_MHz": 1.41}, "O4": {"Vzz_1e21_V_per_m2": 8.31, "asymmetry": 0.52, "isotope": "17O", "quadrupole_coupling_size_MHz": 5.15, "highest_NQR_line_MHz": 1.47}, "O5": {"Vzz_1e21_V_per_m2": 8.08, "asymmetry": 0.46, "isotope": "17O", "quadrupole_coupling_size_MHz": 5.0, "highest_NQR_line_MHz": 1.44}, "O6": {"Vzz_1e21_V_per_m2": 7.9, "asymmetry": 0.62, "isotope": "17O", "quadrupole_coupling_size_MHz": 4.89, "highest_NQR_line_MHz": 1.38}}}, "ground_state": {"method": "r²SCAN", "program": "dft", "energy_above_hull_meV_per_atom": 21, "magnetic_order": "ferromagnetic", "kind_of_order_is_decided_in_this_method": false}, "notes_on_the_results": {"notes": ["By Löwdin's projections in the DFT code, Ir's d orbitals hold 7.06 electrons, and dxy + dx²−y² − (dxz + dyz)/2 − dz² is −0.47, with z along the axis of Vzz. These counts move charge from anions to cations, so they compare only between sites with like neighbours, and to about 0.03 electron. A positive imbalance makes Vzz more positive, but uneven p orbitals, which aren't counted, often outweigh it.", "The gradient at Ir is less sure than the known error says.", "Where the asymmetry is near 1, Vzz's sign and axis say little.", "The remaining notes are on the crystal's structure and ground state.", "The magnetic order is undecided, since the lowest states are too close to rank with confidence.", "The gap depends on the order: in r²SCAN and on the same k-points, another state, with opposed spins and no net moment, has a gap of 0.27 eV.", "Without a U, the gap in r²SCAN of a compound with moments on an open d shell can be several times too narrow.", "We don't give the band gap with spin–orbit coupling, which is in doubt."]}, "run_times": {"this_property": ["r²SCAN single point with electric field gradients (22 atoms, 640 k-points, spin-polarised): 2.6 min on 16 vCPUs (Intel Xeon).", "r²SCAN single point with electric field gradients on a coarser k-mesh as a check (22 atoms, 270 k-points, spin-polarised): 1.9 min on 16 vCPUs (Intel Xeon).", "r²SCAN single point (22 atoms, 384 k-points, spin-polarised): 3.0 min on 16 vCPUs (AMD EPYC).", "Together these used 2.0 vCPU-hours."]}}